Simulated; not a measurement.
{"step": "H in the O vacancy → the vacancy + H on a nearby anion, in a cell of charge +1", "site": "a vacancy of O", "place": "0.1 Å into the amorphous Al₂O₃ from interface 1, the upper cation-terminated (001) face of InP under Al₂O₃", "stack": "Al₂O₃ on In-terminated InP(001)", "series": ["the reactions of one O vacancy (at O107, a vacancy of O) in a stack of Al₂O₃ on In-terminated InP(001), by the reagent", "the step H in the O vacancy → the vacancy + H on a nearby anion, in a cell of charge +1, at the O vacancy of amorphous Al₂O₃ in a stack of Al₂O₃ on In-terminated InP(001), by its depth at interface 1, the upper cation-terminated (001) face of InP under Al₂O₃"], "model": "The clean cell has 262 atoms and is 11.8 × 11.8 Å in the plane. It repeats 19 Å of InP and 13 Å of amorphous Al₂O₃, with no vacuum. The cell is a periodic stack of 19 Å of InP(001), at its own r²SCAN lattice in the plane, and 13 Å of amorphous Al₂O₃, of about 3.2 g/cm³. The channel's two faces have 34 In–O and 2 In–H bonds. The film has just enough oxygen to close every shell. The learned potentials NEP89 and PET-MAD melted the film and cooled it over about 140 ps, with restraints that kept the faces' chosen bonds, the layers and a small dipole, and kept it from crystallising. It was chosen from several such quenches for a clean gap and a weak field in the channel, in r²SCAN, as Al₂O₃ on cation-terminated In₀.₅Ga₀.₅As(001), whose elements were then changed. r²SCAN made and undid 12 defects in it, to let it settle, and relaxed its atoms and its period. A real interface has many local structures, and this is only one model. The disorder of so small a cell leaves a built-in field of about 0.5 V/nm in the film, in HSE06, which shifts its levels with depth.", "method": "Plane-wave PAW DFT in our DFT code, with waves that fade out about a cutoff of 510 eV and end at 561, the one k-point (¼, ¼, ¼) and 0.01 eV of Gaussian smearing. A model of springs sketched routes for this step, with its possible partners and the sides from which they meet. A learned potential followed those, and proposed 4 routes. The meta-GGA r²SCAN took a single point at each one's top, and relaxed the ends of the lowest 2, with all atoms free in a fixed lattice. It ran a climbing-image nudged elastic band of five inner images on 1 of them. The screened hybrid HSE06 then relaxed that route's ends and band again. The values in the double range-separated hybrid HISS are single points on HSE06's structures. A charge's periodic images are removed by this study's own solution of Komsa and Pasquarello's model for layered dielectrics. A band edge is the bulk's in the same functional, lined up by the potential in its layer. Every functional's start, top and end were solved with a search for lower electronic states. This is one step at one site of one model, and another mechanism can be lower. The energies have no vibrations, tunnelling or temperature.", "known_errors": "Against 10 measured activation energies of H₂'s reaction with dangling bonds and of the H's loss, with zero-point terms, HSE06 was 0.35 eV off on average (16% of their size). That missed our marks, but beat predicting no change between like cases. The others' mean misses were: HISS 0.36 eV (17%), r²SCAN 0.39 eV (18%). At the Si and Ge of a channel, its barriers counted from H₂ in the gas were on average 0.33 eV too low (21%), and its energies to free an H atom 0.48 eV too high (18%). Some of the measured barriers count from H₂ dissolved in the oxide, which could move that first error by 0.1 eV (6%) either way. Those are all in Si, SiGe, SiC or SiO₂, and no other material's, passivant's or step's energy was checked. In 162 cases drawn at random, a wider search from another seed found a top over 0.1 eV lower in r²SCAN for 11, by up to 1.05 eV (65% of its barrier). In 124 cases, VASP's r²SCAN barrier on the same structures differed by 0.01 eV on average (0.9%).", "notes": ["In r²SCAN another route's end, with the products placed otherwise, lies 1.03 eV under this one's, so the barrier from there is that much higher.", "In HSE06, HISS and r²SCAN the end has spin or a change of bonds elsewhere in the stack. Its energy then depends on this thin cell, so no barrier or reaction energy uses it.", "In r²SCAN the start has spin or a change of bonds elsewhere in the stack. Its energy then depends on this thin cell, so no barrier or reaction energy uses it."], "conventions": "The reaction energy is the end's less the start's. Each is this route's own local minimum, with the reactants or the products side by side, and their lowest form can lie well under it. Atoms keep their numbers in the clean stack, but for added ones and the site's own H, which follow those, and z runs across the layers. Each near atom is given in one periodic image, so a bond may cross the cell's edge. An IAO charge is an atom's charge in our DFT code's intrinsic atomic orbitals. This thin cell's gap is wider than the bulk's, so it can hold a carrier on atoms that it would leave in a thick layer.", "bonds_in_HSE06": {"broken": ["In97–H263", "In98–O134", "Al145–H263"], "formed": ["In97–Al145", "O134–H263"]}, "barrier_eV": {"HSE06": 1.33, "HISS": 1.5}, "agreement_of_the_functionals": {"spread_of_the_barrier": "0.17 eV, or 13% of HSE06's barrier"}, "paths": {"HSE06": {"distance_along_it_angstrom": [0.0, 0.66, 1.32, 1.88, 2.57, 3.44, 3.91], "uncorrected_energy_eV": [0.0, 0.16, 0.69, 1.33, 0.32, -0.02, -0.05], "lengths_angstrom": {"In97–Al145": [3.16, 3.23, 3.19, 2.99, 2.78, 2.75, 2.8], "In97–H263": [1.91, 1.85, 1.77, 1.94, 2.41, 2.78, 2.86], "In98–O134": [2.18, 2.23, 2.29, 2.34, 2.47, 2.84, 2.91], "O134–H263": [2.46, 2.25, 1.9, 1.36, 0.97, 0.96, 0.96], "Al145–H263": [1.69, 1.73, 1.84, 1.86, 2.12, 2.27, 2.26]}}, "r²SCAN": {"distance_along_it_angstrom": [0.0, 0.66, 1.33, 1.91, 2.58, 3.27, 3.95], "uncorrected_energy_eV": [0.0, 0.16, 0.7, 1.32, 0.44, 0.12, 0.06], "lengths_angstrom": {"In97–Al145": [3.15, 3.22, 3.17, 2.98, 2.78, 2.74, 2.79], "In97–H263": [1.9, 1.84, 1.77, 1.94, 2.4, 2.73, 2.87], "In98–O134": [2.19, 2.24, 2.31, 2.37, 2.5, 2.75, 2.88], "O134–H263": [2.46, 2.25, 1.91, 1.37, 0.98, 0.97, 0.97], "Al145–H263": [1.68, 1.73, 1.84, 1.87, 2.12, 2.28, 2.26]}}}, "hydrogen's_vibrations_in_r²SCAN": {"moving_atoms_with_all_others_held": ["H263"], "harmonic_modes_per_cm": {"start": [679, 1034, 1662], "top": ["1014i", 861, 1192], "end": [439, 1037, 3600]}, "zero_point_energy_to_add_eV": {"barrier": {"H": -0.082, "D": -0.058}, "reverse_barrier": {"H": -0.187, "D": -0.133}, "reaction_energy": {"H": 0.105, "D": 0.075}}}, "rates": {"about": "Estimates as (kT/h) exp(−barrier/kT), with any zero-point term above, and with no entropy or tunnelling. They are for atoms that already lie as at that end, so the supply of a reactant isn't in them. A barrier under 0.15 eV has none, nor has a path with no top between its ends, or an end that is held or that lies over a dip. The isotope ratio is from the harmonic partition functions of the modes above. An error of 0.1 eV is a factor of 18 at 125 °C, and of 6 at 400 °C.", "forward at 125 °C": {"log10_per_second": {"HSE06": -2.9, "HISS": -5.0}, "spread_in_decades": 2.1, "rate_over_that_with_D_for_every_moving_H": 2.1}, "forward at 400 °C": {"log10_per_second": {"HSE06": 3.8, "HISS": 2.5}, "spread_in_decades": 1.3, "rate_over_that_with_D_for_every_moving_H": 1.7}}, "electrons_in_HSE06": {"gap of InP, eV": 1.32, "start": {"iao_charges": {"H263": -0.22, "Al145": 1.23, "In97": 0.71, "In98": 0.76, "O134": -0.87}}, "top": {"iao_charges": {"H263": 0.13, "Al145": 1.26, "In97": 0.39, "In98": 0.72, "O134": -0.83}}, "end": {"iao_charges": {"H263": 0.39, "Al145": 1.12, "In97": 0.36, "In98": 0.58, "O134": -0.77}}}, "ends_in_HSE06": {"start": [{"atom": "H263", "bonds_angstrom": {"Al145": 1.691, "In97": 1.906}, "bond_angles_degrees": [122.7]}, {"atom": "Al145", "bonds_angstrom": {"H263": 1.691, "O134": 1.733, "O111": 1.736, "O231": 1.746}, "bond_angles_degrees": [91.7, 96.3, 109.2, 110.1, 115.3, 133.6]}, {"atom": "In97", "bonds_angstrom": {"H263": 1.906, "O109": 2.074, "P94": 2.547, "P91": 2.569}, "bond_angles_degrees": [78.8, 92.6, 102.5, 122.1, 124.1, 127.5]}, {"atom": "In98", "bonds_angstrom": {"O110": 2.075, "O134": 2.182, "P90": 2.463, "P89": 2.573}, "bond_angles_degrees": [76.3, 93.7, 114.7, 119.8, 120.0, 121.4]}, {"atom": "O134", "bonds_angstrom": {"Al145": 1.733, "Al210": 2.0, "In98": 2.182}, "bond_angles_degrees": [93.7, 105.5, 145.7]}], "end": [{"atom": "H263", "bonds_angstrom": {"O134": 0.964}}, {"atom": "Al145", "bonds_angstrom": {"O111": 1.722, "O231": 1.736, "O134": 1.798, "In97": 2.796}, "bond_angles_degrees": [89.9, 98.6, 100.3, 114.6, 116.0, 137.9]}, {"atom": "In97", "bonds_angstrom": {"O109": 2.217, "P94": 2.583, "P91": 2.612, "Al145": 2.796}, "bond_angles_degrees": [70.9, 98.4, 104.0, 115.7, 118.2, 148.5]}, {"atom": "In98", "bonds_angstrom": {"O110": 2.099, "P90": 2.467, "P89": 2.544}, "bond_angles_degrees": [91.3, 116.7, 126.2]}, {"atom": "O134", "bonds_angstrom": {"H263": 0.964, "Al145": 1.798, "Al210": 2.027}, "bond_angles_degrees": [103.2, 105.9, 148.2]}]}, "near_atoms_in_HSE06_angstrom": {"start": {"H263": [-1.23, 0.74, -0.58], "O134": [0.79, 0.69, 0.82], "Al145": [-0.83, 1.28, 0.97], "In97": [-1.64, -1.08, -0.97], "In98": [1.45, 1.31, -1.17], "O109": [-2.06, -1.5, 1.02], "O231": [-2.15, 0.92, 2.05], "O113": [2.93, -0.9, 0.79], "Al210": [2.63, 0.72, 1.59], "O112": [1.03, -3.1, 0.32], "O111": [-0.99, 3.01, 1.05], "O110": [2.98, 1.95, 0.09], "O200": [-0.46, -0.51, 3.52], "Al188": [-2.16, -0.76, 2.76], "Al180": [2.37, -2.5, 1.34], "P89": [-0.07, 3.04, -2.32], "O176": [2.14, 2.35, 2.43], "P94": [-3.31, 0.13, -2.47], "O217": [2.5, -0.19, 3.28], "O211": [1.51, -2.61, 3.02], "Al245": [1.15, -1.12, 3.97], "Al248": [2.64, 3.34, 1.04], "In81": [-1.73, 1.67, -3.81], "H114": [-3.9, 2.43, 0.29], "In99": [-0.66, 4.58, -0.37], "Al202": [-1.32, 3.97, 2.48], "Al147": [-3.2, 1.74, 3.23]}, "top, those over 0.1 Å from the start": {"H263": [0.0, 0.0, 0.0], "In97": [-1.44, -0.95, -0.9], "In98": [1.5, 1.42, -1.27], "P94": [-3.23, 0.14, -2.38], "In99": [-0.77, 4.64, -0.39]}, "end, those over 0.1 Å from the start": {"H263": [0.61, -0.46, 1.12], "O134": [0.69, 0.46, 1.37], "In97": [-1.35, -0.79, -0.94], "In98": [1.24, 1.29, -1.37], "O111": [-0.92, 2.93, 1.04], "O110": [2.66, 1.84, 0.08], "O200": [-0.48, -0.58, 3.59], "P89": [-0.15, 3.17, -2.38], "Al248": [2.55, 3.3, 0.99]}}, "run_times": ["r²SCAN relaxation in our DFT code (262 atoms): 101 s on 16 vCPUs (AMD EPYC).", "r²SCAN single point with a search for lower states in our DFT code, 3 runs (262 atoms): 168 to 593 s each on 16 vCPUs (AMD EPYC, Intel Xeon).", "sketches of the reaction's routes from a model of springs: 5 s on 2 vCPUs (AMD EPYC).", "searches for saddles and their ends with a learned potential, and not DFT (262 atoms): 44 s on one shared H100.", "r²SCAN single point in our DFT code, 4 runs (262 atoms): 65 to 82 s each on 16 vCPUs (AMD EPYC, Intel Xeon).", "r²SCAN relaxation of a reaction's end in our DFT code, 4 runs (262 atoms): 173 to 494 s each on 16 vCPUs (AMD EPYC, Intel Xeon).", "r²SCAN elastic band in our DFT code (262 atoms): 694 s on 32 vCPUs (AMD EPYC).", "r²SCAN single point with a search for lower states in our DFT code (262 atoms): 14 s on one H100.", "HSE06 relaxation in our DFT code (262 atoms): 233 s on 32 vCPUs (AMD EPYC).", "HSE06 single point with a search for lower states in our DFT code (262 atoms): 54 s on one H200.", "HSE06 relaxation of a reaction's end in our DFT code, 2 runs (262 atoms): 347 to 1,242 s each on 32 vCPUs (AMD EPYC 9755, Intel Xeon).", "HSE06 elastic band in our DFT code (262 atoms): 117 s on one H100.", "HSE06 single point with a search for lower states in our DFT code, 3 runs (262 atoms): 46 to 47 s each on one H100.", "HISS single point with a search for lower states in our DFT code, 3 runs (262 atoms): 61 to 62 s each on one H100.", "HISS single point with a search for lower states in our DFT code (262 atoms): 61 s on one H200.", "r²SCAN displacements of hydrogen in our DFT code, 3 runs (262 atoms): 433 to 1,128 s each on 16 vCPUs (Intel Xeon)."]}